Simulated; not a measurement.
{"series": "Ions by the loss of PH3 from Zn(PH3)X2, in the gas", "what_changes": "the ligand X", "about": "These values are gathered from the members' own records, and the series may have further members that aren't given here. A pair of members is compared in the methods that have both. The methods disagree on it if two put it in opposite orders, each by more than any stated margin, and it's otherwise too close to tell if one is within that margin. Signs are counted likewise. A percentage is null where the mean size is within the margin. Agreement between methods doesn't show that they're right.", "quantities": [{"quantity": "the threshold at 0 K of dissociative ionisation, in eV", "methods_and_checks": ["A threshold is the least energy that an electron has to bring for the parts at rest, with no barrier or resonance calculated, and a negative one means that the step gives out energy. Single points in PySCF, in a triple-zeta basis with diffuse functions (quadruple zeta for CCSD(T)), on ωB97X-D3(BJ) structures, with a shared spin–orbit shift and, unless the value is vertical, zero-point energy. A member may never have been made. Each ion has the lowest form that any start reached. Other isomers weren't searched for, and may lie lower. The check that follows covers only the members that are marked as within it. On 16 measured thresholds of dissociative ionisation (of halomethanes, three hydrides and three carbonyls), ωB97M-V is off by a mean of 0.25 eV (2.1%), which passes the limit of 3% that was set beforehand, as do its trends."], "members": [{"member": "e⁻ + ZnMe2(PH3) → ZnMe2⁺ + PH3 + 2 e⁻ (X = Me)", "ωB97M-V": 9.08, "PBE0-D3(BJ)": 8.89, "r²SCAN-D4": 8.83, "B2GP-PLYP-D3(BJ)": 8.98, "CCSD(T)": 9.07}, {"member": "e⁻ + ZnCl2(PH3) → ZnCl2⁺ + PH3 + 2 e⁻ (X = Cl)", "ωB97M-V": 12.11, "PBE0-D3(BJ)": 11.89, "r²SCAN-D4": 11.71, "B2GP-PLYP-D3(BJ)": 12.14, "CCSD(T)": 12.14}], "agreement": {"margin": 0.05, "all methods": {"on_each_member's_sign": {"agree": 2, "disagree": 0}, "on_each_pair's_order": {"agree": 1, "disagree": 0}}, "PBE0-D3(BJ) against ωB97M-V": {"on_each_member's_sign": {"agree": 2, "disagree": 0}, "on_each_pair's_order": {"agree": 1, "disagree": 0}, "mean_difference": -0.205, "mean_absolute_difference_as_percent_of_the_mean_size": 1.9, "mean_absolute_difference_in_changes_between_members_as_percent_of_their_mean_size": 1.0}, "r²SCAN-D4 against ωB97M-V": {"on_each_member's_sign": {"agree": 2, "disagree": 0}, "on_each_pair's_order": {"agree": 1, "disagree": 0}, "mean_difference": -0.325, "mean_absolute_difference_as_percent_of_the_mean_size": 3.1, "mean_absolute_difference_in_changes_between_members_as_percent_of_their_mean_size": 5.0}, "B2GP-PLYP-D3(BJ) against ωB97M-V": {"on_each_member's_sign": {"agree": 2, "disagree": 0}, "on_each_pair's_order": {"agree": 1, "disagree": 0}, "mean_difference": -0.035, "mean_absolute_difference_as_percent_of_the_mean_size": 0.6, "mean_absolute_difference_in_changes_between_members_as_percent_of_their_mean_size": 4.3}, "CCSD(T) against ωB97M-V": {"on_each_member's_sign": {"agree": 2, "disagree": 0}, "on_each_pair's_order": {"agree": 1, "disagree": 0}, "mean_difference": 0.01, "mean_absolute_difference_as_percent_of_the_mean_size": 0.2, "mean_absolute_difference_in_changes_between_members_as_percent_of_their_mean_size": 1.3}}}]}